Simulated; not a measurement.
{"property": "capture of carriers at a defect's level", "host": "monoclinic HfO₂", "formula": "HfO2", "space_group": "P2_1/c", "defect": "an interstitial H next to an interstitial N", "symbol": "H_i–N_i", "level": "(+2/+1)", "method": "Every value is calculated by DFT, and not measured, in our plane-wave PAW DFT code. Each is under its method's name: the screened hybrid HSE06; DD-r²SCAN, which is r²SCAN with a share of 1/ε∞ = 0.22 of unscreened exact exchange; the middle-range hybrid HISS; or plain r²SCAN, whose gap is too narrow. The cell has 144 sites, on r²SCAN's lattice, with one mean-value k-point and smooth cutoffs centred on 510 eV (HSE06 and HISS) and 540 eV (DD-r²SCAN and r²SCAN). Each charge's start came from a search of many sites, shapes and spins in r²SCAN and HSE06, on an earlier build. HSE06 relaxed those starts. To find two states that a downhill path joins, one charge's structure is then given the other charge and relaxed. Each method relaxed both states at those spins, and followed each along the line through the minima, with closed shells kept unpolarised. Lower electronic states were searched for at both minima's structures, and not at the other points. The points take a looser SCF tolerance than the default, which moved a test's energy by under 0.2 meV. Where the carrier leaves its orbital on the defect, the difference of the two curves is extended as a straight line. Levels have Kumagai and Oba's correction (Phys. Rev. B 89, 195205), and count from that method's own band edges. The ions beyond the cell are added, as a second vibration that a point charge displaces, to the relaxation energies, Huang–Rhys factors, light, barriers and cross-sections. Cross-sections follow Alkauskas, Yan and Van de Walle (Phys. Rev. B 90, 075202), on each method's anharmonic curves. All take HSE06's electron–phonon coupling with the bands within 26 meV of the edge, uncorrected for the cell's charge, and a point charge's Sommerfeld factor at HSE06's harmonic mean mass. That analysis is by our own code. There is no spin–orbit coupling, dispersion term, vibrational entropy or narrowing of the gap by vibrations.", "lab_check": {"result": "This kind missed most of the marks that were set before it was compared with measurements. Only its levels passed. The figures are HSE06's, mostly for Si, Ge and GaN, and no gate oxide or silicon nitride was checked.", "levels": "Passed in HSE06 and DD-r²SCAN, and missed in the other two. 55 of 57 were found, and missed by 0.13 eV on average (10% of the gap), and by up to 0.67. DD-r²SCAN's missed by 0.13, HISS's by 0.18 and r²SCAN's by 0.28. Differences within a host missed by 0.14 eV, which is 90% of their mean size, though those over 0.2 eV had the right sign in 93% of pairs. The only three in oxides (Ga₂O₃ and ZnO) were all about 0.4 eV too shallow (34 to 71% of their depth). HSE06's gaps of GaN and AlN are 8% too narrow, and the other hybrids' 5 to 16% too wide. Oxides' gaps may be further off.", "relaxation_energies": "Missed. 20 were too large by 0.17 eV on average (53% of the measured mean), as an offset and not a factor, and the other hybrids' were larger still. In GaN about 0.07 eV of that comes from how the measured ones are defined. Changes within a host were good to 28%, and those over 0.1 eV had the right sign in 96% of pairs. Ten phonon energies were 37% too low, largely as they leave out the ions beyond the cell.", "light": "Missed. All 16 energies were too low, by 0.45 eV on average (17%; DD-r²SCAN's missed by 12% and HISS's by 11%) and by up to 1.3 in ZnO, though changes over 0.2 eV within a host all had the right sign. Ten widths in GaN were within 11% on average, but their order was unreliable.", "cross_sections": "Missed badly. 30 of 44 got a value. The 16 that release under three times their relaxation energy were off by a median factor of 10, and by up to 10⁵. The other 14 were off by a median factor of about 6,000, and by up to 10¹⁰ or more, nearly all too low, as were all 7 at attractive centres.", "barriers": "Missed. The cross-sections' own had a value for only 11, which missed by 0.02 eV on average, or as much as their size. Of the 16 classical barriers on the curves, 8 were under 0.1 eV, and the rest were 0.12 to 2.3 eV. So a high barrier or a small cross-section here doesn't show that the real capture is slow."}, "known_error": "A random sample, of 69 levels of 25 defects, was repeated in HSE06 in a cell about twice as large, at one k-point. In gaps over 2 eV the levels moved by 0.3% of the gap on average, the relaxation energies by 1.5% of their mean and the barriers by 5% of theirs. In narrower gaps those were 1.3%, 7% and 27%, the last mostly in a few cases. Cross-sections typically moved under twofold, but at worst by over 10⁵ (in Ge). By the later, fuller set of those repeats, about one in nine distances between the minima, and one in seven Huang–Rhys factors, moved by 10% or more. Searching 26 crossings in all coordinates changed their barriers by about 20% of their mean, and lowered 5 by over 0.1 eV. In a small cell, VASP's HSE06 repeated 172 sums of the two relaxation energies to 0.3% of their mean in the wider gaps, and to 0.5% in the narrower. In one more it ended in another electronic state, and was 55% higher. A barrier that rests on an extended curve is rough. Searching 61 defects again, with three times the random moves, found a lower state at 7 of their 183 stable charges (4%).", "definitions": "Q is the mass-weighted distance along the straight line from the higher charge's minimum (x = 0) to the lower's (x = 1). A charge's relaxation energy is its energy at the other's structure above its own minimum. Its phonon energy is from the cell's curvature along Q about that minimum, and its Huang–Rhys factor counts the phonons in its relaxation. A barrier on the curves is the least classical energy at which the two states meet, with the carrier at its band's edge. Tunnelling or a crossing off the line can make a real activation energy far lower, and a repulsive centre's field adds to it. Marcus's is (released − λ)²/4λ, for the mean relaxation energy λ, where the two are within twofold. A capture is inverted if it releases more than the final charge's relaxation energy. Light's energies are vertical ones, between the level and that band's edge. They're given where they lie in the gap and both charges keep the carrier on the defect, and don't show that it glows. A width is at half height, for a Gaussian. It takes one vibration along the line for all those in the cell, and so is narrower than they would give wherever soft and stiff ones both take part. A cross-section is for direct capture by many phonons alone, into one final structure, and is the coefficient over √(3kT/m), with the density-of-states mass. It leaves out capture through excited or hydrogen-like states, other vibrations, Auger capture and light, so a real one can be far larger. The carrier is taken to be in its band, though many oxides trap holes by themselves. A host's atom between the sites, with an empty site beside it, has sometimes just swung aside by about 1 Å, with its bonds whole. A small v is a vacancy.", "notes_with_values_in_HSE06_unless_they_name_another_method": ["In this host HSE06 traps a hole with no defect, about 0.11 eV from its band's edge. So a defect binds one only by as much as its level is deeper than that.", "Some of these results are doubtful; see the notes after them."], "band_gap_eV": {"HSE06": 5.72, "DD-r²SCAN": 6.58, "HISS": 6.58, "r²SCAN": 4.59}, "level_above_valence_band_eV": {"HSE06": 1.94, "DD-r²SCAN": 2.19, "HISS": 2.71, "r²SCAN": 0.96}, "distance_between_the_minima_u½Å": {"HSE06": 5.36, "DD-r²SCAN": 5.33, "HISS": 7.09, "r²SCAN": 5.25}, "longest_move_of_an_atom_Å": {"HSE06": 0.65, "DD-r²SCAN": 0.63, "HISS": 1.36, "r²SCAN": 0.64}, "part_of_each_relaxation_energy_from_ions_beyond_the_cell_eV": 0.28, "states": [{"charge": 2, "net_spin_μB": 0, "structure_in_HSE06": "One N lies between the sites, with 1 H at 1.06 Å, 2 O at 1.39 to 1.42 Å and 3 Hf at 2.22 to 2.75 Å. One H lies between the sites, with 1 N at 1.06 Å and 1 O at 1.54 Å. Those two atoms are 1.06 Å apart.", "relaxation_energy_eV": {"HSE06": 2.22, "DD-r²SCAN": 2.28, "HISS": 2.89, "r²SCAN": 1.54}, "phonon_energy_meV": {"HSE06": 63, "DD-r²SCAN": 62, "HISS": 52, "r²SCAN": 54}, "Huang_Rhys_factor": {"HSE06": 34.0, "DD-r²SCAN": 35.0, "HISS": 54.0, "r²SCAN": 27.0}}, {"charge": 1, "net_spin_μB": 1, "structure_in_HSE06": "One N lies between the sites, with 1 H at 1.04 Å, 1 O at 1.34 Å and 4 Hf at 2.19 to 2.83 Å. One H lies between the sites, with 1 N at 1.04 Å and 1 O at 1.57 Å. Those two atoms are 1.04 Å apart.", "relaxation_is_a_rough_one_from_an_extended_curve_in": "HSE06, DD-r²SCAN, HISS and r²SCAN", "relaxation_energy_eV": {"HSE06": 4.77, "DD-r²SCAN": 5.07, "HISS": 5.69, "r²SCAN": 4.36}, "phonon_energy_meV": {"HSE06": 32, "DD-r²SCAN": 32, "HISS": 39, "r²SCAN": 31}, "Huang_Rhys_factor": {"HSE06": 150.0, "DD-r²SCAN": 150.0, "HISS": 140.0, "r²SCAN": 140.0}}], "electron_capture": {"reaction": "H_i–N_i(+2) + e⁻ → H_i–N_i(+1)", "centre": "attractive", "energy_released_eV": {"HSE06": 3.78, "DD-r²SCAN": 4.39, "HISS": 3.87, "r²SCAN": 3.63}, "barrier_rests_on_an_extended_curve_in": "HSE06, DD-r²SCAN, HISS and r²SCAN", "barrier_on_the_curves_eV": {"HSE06": 0.08, "DD-r²SCAN": 0.04, "r²SCAN": 0.04}, "Marcus's_barrier_eV": {"HISS": 0.01}, "doubts_on_the_cross_section": "The coupling along the line is very weak, as it is where symmetry forbids it, so other vibrations, or a band just past the edge, may carry the capture. An attractive centre often captures much faster through its hydrogen-like states.", "direct_multiphonon_cross_section_at_300_K_cm²": {"HSE06": 5e-16, "DD-r²SCAN": 2.2e-15, "r²SCAN": 1.6e-15}, "its_range_among_the_hybrids_in_decades": 0.6, "in_HSE06": {"coupling_eV_per_u½Å": 0.0028, "coupling_taken_at": "H_i–N_i(+1)", "Sommerfeld_factor_at_300_K": 21.0, "coefficient_at_300_K_cm³_per_s": 4.7e-09, "cross_section_cm²": {"150 K": 5.4e-16, "450 K": 5.4e-16}, "its_activation_energy_near_300_K_eV": 0.01}}, "hole_capture": {"reaction": "H_i–N_i(+1) + h⁺ → H_i–N_i(+2)", "centre": "repulsive", "energy_released_eV": {"HSE06": 1.94, "DD-r²SCAN": 2.19, "HISS": 2.71, "r²SCAN": 0.96}, "barrier_on_the_curves_eV": {"HSE06": 0.03, "DD-r²SCAN": 0.0, "HISS": 0.01}, "Marcus's_barrier_eV": {"HISS": 0.15}, "doubts_on_the_cross_section": "In HSE06 and r²SCAN the curves cross close to the minimum at which the coupling was taken, where a coupling that is linear in the move vanishes, so the cross-section may be off tenfold or more, mostly by being too small.", "direct_multiphonon_cross_section_at_300_K_cm²": {"HSE06": 2.2e-18, "r²SCAN": 1.5e-19}, "in_HSE06": {"coupling_eV_per_u½Å": 0.072, "coupling_taken_at": "H_i–N_i(+1)", "Sommerfeld_factor_at_300_K": 0.0014, "coefficient_at_300_K_cm³_per_s": 1.4e-11, "cross_section_cm²": {"150 K": 2e-19, "450 K": 6.6e-18}, "its_activation_energy_near_300_K_eV": 0.08}}, "agreement_between_methods": {"the_level_lies": {"in the gap's lower half": "HSE06, DD-r²SCAN, HISS and r²SCAN"}, "the_lower_barrier_on_the_curves_is": {"the hole's": "HSE06 and HISS", "neither, within 0.05 eV or both too high": "DD-r²SCAN", "the electron's": "r²SCAN"}, "the_electron's_capture_is": {"not inverted": "HSE06, DD-r²SCAN, HISS and r²SCAN"}, "the_hole's_capture_is": {"not inverted": "HSE06, DD-r²SCAN, HISS and r²SCAN"}, "range_of_λ_among_the_hybrids_as_percent_of_its_mean": 21}, "atoms_in_HSE06": {"orbital_that_takes_the_carrier": "By Löwdin's projections at x = 0.5 and one k-point, which can make like atoms differ, it has 49% on N1 (mostly p), 26% on O2 (mostly p) and 11% on O1 (mostly p), and 1% on the half of the atoms that is furthest from the defect.", "bonds_and_near_distances_that_change_most_Å_from_+2_to_+1": ["O2–N1 1.420 → 2.407", "Hf5–N1 3.172 → 2.774", "Hf6–N1 3.208 → 2.861", "Hf3–O2 2.258 → 2.064", "Hf7–O2 2.224 → 2.046", "Hf3–O7 2.077 → 2.212"], "columns": "atom | place at x = 0, in Å from the defect's middle | move to x = 1, in Å | moments at x = 0 and 1, in μB | Bader charges likewise", "nearest_atoms": ["H1 | -0.16 0.49 -0.11 | 0.16 0.09 0.19 | 0.00 0.02 | 0.53 0.49", "N1 | 0.16 -0.49 0.11 | 0.25 0.20 0.37 | 0.00 0.57 | -0.24 -0.47", "O1 | -0.53 -0.90 1.25 | 0.07 0.10 0.10 | 0.00 0.19 | -0.87 -0.84", "O2 | -0.04 -1.34 -1.01 | 0.28 -0.43 -0.40 | 0.00 0.09 | -0.91 -1.32", "O3 | -0.85 1.79 0.35 | -0.04 0.05 0.03 | 0.00 0.00 | -1.37 -1.37", "Hf1 | 1.05 -2.46 0.62 | -0.04 0.06 -0.11 | 0.00 0.01 | 2.74 2.75", "O4 | -0.34 0.99 -2.27 | -0.06 -0.07 0.04 | 0.00 0.00 | -1.36 -1.37", "O5 | 2.01 1.38 -0.61 | -0.03 -0.03 0.01 | 0.00 0.00 | -1.41 -1.40", "Hf2 | -2.25 0.37 1.09 | 0.00 0.02 0.00 | 0.00 0.01 | 2.75 2.74", "O6 | 2.52 -1.22 -0.46 | 0.08 0.00 0.02 | 0.00 0.00 | -1.40 -1.40", "Hf3 | 1.47 -0.04 -2.09 | -0.10 -0.11 0.05 | 0.00 0.01 | 2.77 2.77", "Hf4 | 0.90 2.94 0.62 | -0.01 0.01 0.01 | 0.00 0.00 | 2.77 2.77", "Hf5 | 3.10 0.30 1.02 | -0.03 -0.02 0.02 | 0.00 0.01 | 2.78 2.78", "Hf6 | 0.46 -0.07 3.27 | 0.01 0.00 0.05 | 0.00 0.01 | 2.78 2.77", "Hf7 | -1.68 -2.75 -1.53 | 0.12 0.03 -0.04 | 0.00 0.00 | 2.77 2.77", "O7 | 2.42 1.41 -3.22 | -0.01 0.00 0.03 | 0.00 0.00 | -1.40 -1.41"]}, "curves_in_HSE06": {"columns": "x | Q in u½Å | the cell's energy in eV above its own minimum, of H_i–N_i(+2) | of H_i–N_i(+1). Brackets mark a point that the curve leaves out, as one charge's electrons are changing their state there or before it, and a dash one that wasn't obtained.", "points": ["-0.33 | -1.75 | 2.670 | (6.237)", "-0.26 | -1.40 | 1.449 | (5.015)", "-0.19 | -1.00 | 0.616 | (4.181)", "-0.15 | -0.80 | 0.363 | (3.927)", "0.00 | 0.00 | 0.000 | (3.558)", "0.17 | 0.89 | 0.214 | 3.089", "0.33 | 1.79 | 0.592 | 1.846", "0.50 | 2.68 | 0.959 | 0.961", "0.67 | 3.57 | 1.291 | 0.405", "0.83 | 4.47 | 1.609 | 0.097", "1.00 | 5.36 | 1.938 | 0.000", "1.20 | 6.42 | 2.378 | 0.130", "1.43 | 7.66 | 3.007 | 0.591", "1.66 | 8.92 | 3.855 | 1.399", "1.91 | 10.23 | (5.031) | 2.609"]}, "host_crystal": {"primitive_cell_Å": ["5.1136 0.0000 -0.0068", "0.0000 5.1816 0.0000", "-0.8647 0.0000 5.2237"], "supercell_matrix": [[-1, 2, -1], [1, 2, 1], [2, -1, -1]], "nearest_image_Å": 12.4, "means_over_directions_in_r²SCAN": {"optical_permittivity": 4.55, "static_permittivity": 17.6, "mean_longitudinal_optical_phonon_meV": 83}, "masses_of_one_band_and_valley_in_HSE06": {"electron": {"density_of_states": 1.6, "harmonic_mean": 1.3}, "hole": {"density_of_states": 3.1, "harmonic_mean": 2.7}}}, "notes_on_the_results": {"notes_with_values_in_HSE06_unless_they_name_another_method": ["This H_i–N_i(+2) lies 0.45 eV above the lowest that was found at that charge, and so is metastable. The level between the two charges' lowest states is at 2.39 eV from the valence band's edge.", "At the other charge's structure H_i–N_i(+2) has a lower electronic state than the one whose values are given: by 0.06 eV in DD-r²SCAN (net spin 0 μB) and 0.10 eV in r²SCAN (net spin 0 μB).", "H_i–N_i(+1) is never the lowest charge (a negative U), by at least 0.30 eV: +2 and 0 are equal at 2.09 eV from the valence band's edge.", "In HSE06, DD-r²SCAN, HISS and r²SCAN an atom moves by over 0.6 Å, so one straight vibration describes the change only roughly.", "In HISS an atom ended over 0.25 Å from its start, so the values are for another structure than HSE06's."]}, "run_times": ["HSE06 relaxation and search for lower electronic states in our DFT code, 4 runs (146 atoms): 27 to 49 s each on one H200.", "HSE06 in our DFT code: both charges' relaxations, the points of both curves, and the searches for lower electronic states (146 atoms): 289 s on one H200.", "HSE06 relaxation of the perfect supercell, and band edges in the primitive cell, in our DFT code (144 atoms): 19 s on one H200.", "HSE06 electron–phonon couplings with the band edges in our DFT code (146 atoms): 103 s on one H200.", "DD-r²SCAN in our DFT code: both charges' relaxations, the points of both curves, and the searches for lower electronic states (146 atoms): 387 s on one H200.", "DD-r²SCAN relaxation of the perfect supercell, and band edges in the primitive cell, in our DFT code (144 atoms): 17 s on one H200.", "HISS in our DFT code: both charges' relaxations, the points of both curves, and the searches for lower electronic states (146 atoms): 409 s on one H200.", "HISS relaxation of the perfect supercell, and band edges in the primitive cell, in our DFT code (144 atoms): 49 s on one H200.", "r²SCAN in our DFT code: both charges' relaxations, the points of both curves, and the searches for lower electronic states (146 atoms): 1,303 s on 32 vCPUs (Intel Xeon).", "r²SCAN relaxation of the perfect supercell, and band edges in the primitive cell, in our DFT code (144 atoms): 20 s on 32 vCPUs (AMD EPYC)."]}